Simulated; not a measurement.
{"material": "amorphous Ba₀.₅Si₀.₅O₁.₂₉N₀.₁₄ on GaN", "family": "amorphous insulators on GaN and silicon carbide", "design": {"channel": "GaN", "host": "Ba", "guest": "Si", "share": 0.5, "nitrogen": 0.1}, "what": "one periodic stack of amorphous Ba₀.₅Si₀.₅O₁.₂₉N₀.₁₄ and GaN(0001), with two interfaces", "formula": "Ba23Ga120H18N128O66Si23", "method": "Quenched from the melt with the learned potential PET-MAD, and partly relaxed in r²SCAN with the channel's inner planes held. The barriers use this stack's line-up, HSE06 edges for the channel, and dielectric-dependent PBE0 edges for the vibrating glass. The channel is two mirrored halves, whose backs are capped with hydrogen and face each other across a gap.", "check_against_measurements": {"summary": "Barriers for holes were compared with 18 photoemission values from three groups, mostly of simple oxides on GaN. A change of insulator within one group's values was 0.63 eV off, against 1.03 eV for predicting no change, but among the metal oxides alone it was hardly better than predicting no change. Barriers for electrons failed the same check (1.6 eV off, no better than no change), and oxynitrides, the interface's own dipole and the other properties are unchecked.", "properties": {"barrier for holes": {"bar": "missed, with an error in a change of 0.63 eV, where 0.5 was allowed and predicting no change gives 1.03", "least_change_taken_as_resolved": "0.65 eV"}}, "failed": {"barrier for electrons": "an error in a change of 1.63 eV, against a bar of 0.50 and 1.60 for predicting no change"}}, "known_limit": "Against 12 measured cases on GaN and SiC, ten of this method's conduction edges were within about 0.8 eV, as often high as low. MgO's was about 3 eV too low, and that of an oxide of Al and Ti 1.5 eV too high. So a change in the barrier for electrons between insulators was no better than predicting none.", "caveats": ["By our own rule, a cell is partly crystallised if its cations' strongest Bragg peak is over half a perfect crystal's. Glassy ones have 0.15 to 0.4 of it, and some lie between.", "The hybrid's gaps of these glasses can miss those of real films by about 2 eV either way. Silica's is 9.9 eV against a measured 8.9 (Afanas'ev and Stesmans, 2000), and MgO's barriers on GaN are 2.3 eV for holes and 0.1 for electrons, against a measured 1.2 and 2.8 (Supardan and colleagues, 2019)."], "against_photoemission": "This very pair wasn't compared. In the check's SiO₂ on GaN, the barrier for holes is within 0.1 eV of the median of 2 series of measurements (whose values span 1.2 eV). Nitrogen moves the valence edge, and this design may miss by another amount.", "quench_ps": 13.8, "partly_crystallised": false, "strongest_bragg_peak_of_the_cations": 0.21, "barriers_ev": {"electrons": 3.227, "holes": -0.437}, "r2scan_gap_at_one_k_point_ev": 0.155, "largest_force_left_ev_angstrom": 0.083, "structure_from_learned_potential": {"lattice_angstrom": [[9.567, 5.524, 0.0], [-9.567, 5.524, 0.0], [0.0, 0.0, 49.979]], "sites_fractional": [["Ga", 0.998, 0.4975, 0.5544], ["Ga", 0.1682, 0.834, 0.5596], ["Ga", 0.9941, 0.9933, 0.5618], ["Ga", 0.1686, 0.3372, 0.5617], ["Ga", 0.3334, 0.665, 0.5623], ["Ga", 0.3318, 0.1646, 0.5595], ["Ga", 0.4956, 0.4997, 0.5615], ["Ga", 0.6649, 0.8309, 0.5607], ["Ga", 0.497, 0.0007, 0.5593], ["Ga", 0.6617, 0.3305, 0.5606], ["Ga", 0.8305, 0.6654, 0.56], ["Ga", 0.823, 0.1608, 0.5624], ["N", 0.1662, 0.6638, 0.5484], ["N", 0.3329, 0.9997, 0.5463], ["N", 0.1612, 0.1649, 0.5498], ["N", 0.3311, 0.5002, 0.5474], ["N", 0.498, 0.8334, 0.5493], ["N", 0.4979, 0.3342, 0.5485], ["N", 0.6626, 0.6633, 0.5477], ["N", 0.8316, 0.0005, 0.5487], ["N", 0.6631, 0.166, 0.5473], ["N", 0.8305, 0.4977, 0.5485], ["N", 0.0, 0.8311, 0.548], ["N", 0.9949, 0.3276, 0.5497], ["Ga", 0.1689, 0.668, 0.5086], ["Ga", 0.3339, 0.0005, 0.5082], ["Ga", 0.1655, 0.1661, 0.5098], ["Ga", 0.3335, 0.5002, 0.5091], ["Ga", 0.5, 0.8332, 0.5096], ["Ga", 0.4996, 0.3339, 0.5093], ["Ga", 0.6653, 0.6659, 0.5091], ["Ga", 0.8332, 0.0001, 0.5096], ["Ga", 0.6664, 0.1665, 0.5089], ["Ga", 0.8313, 0.4998, 0.5085], ["Ga", 0.0002, 0.8336, 0.5091], ["Ga", 0.9994, 0.3303, 0.5091], ["N", 0.0, 0.5, 0.4966], ["N", 0.1667, 0.8333, 0.4966], ["N", 0.0, 0.0, 0.4966], ["N", 0.1667, 0.3333, 0.4966], ["N", 0.3333, 0.6667, 0.4966], ["N", 0.3333, 0.1667, 0.4966], ["N", 0.5, 0.5, 0.4966], ["N", 0.6667, 0.8333, 0.4966], ["N", 0.5, 0.0, 0.4966], ["N", 0.6667, 0.3333, 0.4966], ["N", 0.8333, 0.6667, 0.4966], ["N", 0.8333, 0.1667, 0.4966], ["Ga", 0.0, 0.5, 0.4575], ["Ga", 0.1667, 0.8333, 0.4575], ["Ga", 0.0, 0.0, 0.4575], ["Ga", 0.1667, 0.3333, 0.4575], ["Ga", 0.3333, 0.6667, 0.4575], ["Ga", 0.3333, 0.1667, 0.4575], ["Ga", 0.5, 0.5, 0.4575], ["Ga", 0.6667, 0.8333, 0.4575], ["Ga", 0.5, 0.0, 0.4575], ["Ga", 0.6667, 0.3333, 0.4575], ["Ga", 0.8333, 0.6667, 0.4575], ["Ga", 0.8333, 0.1667, 0.4575], ["N", 0.1667, 0.6667, 0.4447], ["N", 0.3333, 1.0, 0.4447], ["N", 0.1667, 0.1667, 0.4447], ["N", 0.3333, 0.5, 0.4447], ["N", 0.5, 0.8333, 0.4447], ["N", 0.5, 0.3333, 0.4447], ["N", 0.6667, 0.6667, 0.4447], ["N", 0.8333, 1.0, 0.4447], ["N", 0.6667, 0.1667, 0.4447], ["N", 0.8333, 0.5, 0.4447], ["N", 0.0, 0.8333, 0.4447], ["N", 1.0, 0.3333, 0.4447], ["Ga", 0.1667, 0.6667, 0.4055], ["Ga", 0.3333, 1.0, 0.4055], ["Ga", 0.1667, 0.1667, 0.4055], ["Ga", 0.3333, 0.5, 0.4055], ["Ga", 0.5, 0.8333, 0.4055], ["Ga", 0.5, 0.3333, 0.4055], ["Ga", 0.6667, 0.6667, 0.4055], ["Ga", 0.8333, 1.0, 0.4055], ["Ga", 0.6667, 0.1667, 0.4055], ["Ga", 0.8333, 0.5, 0.4055], ["Ga", 0.0, 0.8333, 0.4055], ["Ga", 1.0, 0.3333, 0.4055], ["N", 0.0, 0.5, 0.3927], ["N", 0.1667, 0.8333, 0.3927], ["N", 0.0, 0.0, 0.3927], ["N", 0.1667, 0.3333, 0.3927], ["N", 0.3333, 0.6667, 0.3927], ["N", 0.3333, 0.1667, 0.3927], ["N", 0.5, 0.5, 0.3927], ["N", 0.6667, 0.8333, 0.3927], ["N", 0.5, 0.0, 0.3927], ["N", 0.6667, 0.3333, 0.3927], ["N", 0.8333, 0.6667, 0.3927], ["N", 0.8333, 0.1667, 0.3927], ["Ga", 0.0, 0.5, 0.3535], ["Ga", 0.1667, 0.8333, 0.3535], ["Ga", 0.0, 0.0, 0.3535], ["Ga", 0.1667, 0.3333, 0.3535], ["Ga", 0.3333, 0.6667, 0.3535], ["Ga", 0.3333, 0.1667, 0.3535], ["Ga", 0.5, 0.5, 0.3535], ["Ga", 0.6667, 0.8333, 0.3535], ["Ga", 0.5, 0.0, 0.3535], ["Ga", 0.6667, 0.3333, 0.3535], ["Ga", 0.8333, 0.6667, 0.3535], ["Ga", 0.8333, 0.1667, 0.3535], ["N", 0.1667, 0.6667, 0.3407], ["N", 0.3333, 1.0, 0.3407], ["N", 0.1667, 0.1667, 0.3407], ["N", 0.3333, 0.5, 0.3407], ["N", 0.5, 0.8333, 0.3407], ["N", 0.5, 0.3333, 0.3407], ["N", 0.6667, 0.6667, 0.3407], ["N", 0.8333, 1.0, 0.3407], ["N", 0.6667, 0.1667, 0.3407], ["N", 0.8333, 0.5, 0.3407], ["N", 0.0, 0.8333, 0.3407], ["N", 1.0, 0.3333, 0.3407], ["H", 0.3333, 1.0, 0.3203], ["H", 0.1667, 0.1667, 0.3203], ["H", 0.3333, 0.5, 0.3203], ["H", 0.5, 0.8333, 0.3203], ["H", 0.6667, 0.6667, 0.3203], ["H", 0.6667, 0.1667, 0.3203], ["H", 0.8333, 0.5, 0.3203], ["H", 0.0, 0.8333, 0.3203], ["H", 1.0, 0.3333, 0.3203], ["Ga", 0.0018, 0.5016, 1.0], ["Ga", 0.1678, 0.8392, 0.9987], ["Ga", 0.0045, 0.0076, 0.001], ["Ga", 0.1705, 0.3398, 0.9962], ["Ga", 0.336, 0.6769, 0.9969], ["Ga", 0.3359, 0.174, 0.0008], ["Ga", 0.5036, 0.5065, 0.0082], ["Ga", 0.672, 0.833, 0.9976], ["Ga", 0.5039, 0.0047, 0.0082], ["Ga", 0.6744, 0.3429, 0.9987], ["Ga", 0.8384, 0.6706, 0.0011], ["Ga", 0.8346, 0.1638, 0.9985], ["N", 0.1688, 0.6727, 0.0116], ["N", 0.335, 0.0045, 0.0131], ["N", 0.1716, 0.176, 0.0131], ["N", 0.3371, 0.5102, 0.0122], ["N", 0.5053, 0.8374, 0.0125], ["N", 0.5047, 0.3374, 0.0124], ["N", 0.6727, 0.67, 0.0141], ["N", 0.8343, 0.9978, 0.0129], ["N", 0.6699, 0.1749, 0.0126], ["N", 0.8367, 0.5032, 0.0139], ["N", 0.0039, 0.8387, 0.013], ["N", 0.0017, 0.3343, 0.0118], ["Ga", 0.1668, 0.6675, 0.0512], ["Ga", 0.3311, 0.9997, 0.0529], ["Ga", 0.1666, 0.1686, 0.0518], ["Ga", 0.3304, 0.5005, 0.052], ["Ga", 0.5007, 0.8309, 0.0522], ["Ga", 0.501, 0.3319, 0.0527], ["Ga", 0.6699, 0.6696, 0.0531], ["Ga", 0.8333, 0.9996, 0.0516], ["Ga", 0.6703, 0.1703, 0.0525], ["Ga", 0.8343, 0.5005, 0.0522], ["Ga", 0.0008, 0.8343, 0.052], ["Ga", 0.0005, 0.3333, 0.051], ["N", 0.0, 0.5, 0.0648], ["N", 0.1667, 0.8333, 0.0648], ["N", 0.0, 0.0, 0.0648], ["N", 0.1667, 0.3333, 0.0648], ["N", 0.3333, 0.6667, 0.0648], ["N", 0.3333, 0.1667, 0.0648], ["N", 0.5, 0.5, 0.0648], ["N", 0.6667, 0.8333, 0.0648], ["N", 0.5, 0.0, 0.0648], ["N", 0.6667, 0.3333, 0.0648], ["N", 0.8333, 0.6667, 0.0648], ["N", 0.8333, 0.1667, 0.0648], ["Ga", 0.0, 0.5, 0.1039], ["Ga", 0.1667, 0.8333, 0.1039], ["Ga", 0.0, 0.0, 0.1039], ["Ga", 0.1667, 0.3333, 0.1039], ["Ga", 0.3333, 0.6667, 0.1039], ["Ga", 0.3333, 0.1667, 0.1039], ["Ga", 0.5, 0.5, 0.1039], ["Ga", 0.6667, 0.8333, 0.1039], ["Ga", 0.5, 0.0, 0.1039], ["Ga", 0.6667, 0.3333, 0.1039], ["Ga", 0.8333, 0.6667, 0.1039], ["Ga", 0.8333, 0.1667, 0.1039], ["N", 0.1667, 0.6667, 0.1167], ["N", 0.3333, 1.0, 0.1167], ["N", 0.1667, 0.1667, 0.1167], ["N", 0.3333, 0.5, 0.1167], ["N", 0.5, 0.8333, 0.1167], ["N", 0.5, 0.3333, 0.1167], ["N", 0.6667, 0.6667, 0.1167], ["N", 0.8333, 1.0, 0.1167], ["N", 0.6667, 0.1667, 0.1167], ["N", 0.8333, 0.5, 0.1167], ["N", 0.0, 0.8333, 0.1167], ["N", 1.0, 0.3333, 0.1167], ["Ga", 0.1667, 0.6667, 0.1559], ["Ga", 0.3333, 1.0, 0.1559], ["Ga", 0.1667, 0.1667, 0.1559], ["Ga", 0.3333, 0.5, 0.1559], ["Ga", 0.5, 0.8333, 0.1559], ["Ga", 0.5, 0.3333, 0.1559], ["Ga", 0.6667, 0.6667, 0.1559], ["Ga", 0.8333, 1.0, 0.1559], ["Ga", 0.6667, 0.1667, 0.1559], ["Ga", 0.8333, 0.5, 0.1559], ["Ga", 0.0, 0.8333, 0.1559], ["Ga", 1.0, 0.3333, 0.1559], ["N", 0.0, 0.5, 0.1687], ["N", 0.1667, 0.8333, 0.1687], ["N", 0.0, 0.0, 0.1687], ["N", 0.1667, 0.3333, 0.1687], ["N", 0.3333, 0.6667, 0.1687], ["N", 0.3333, 0.1667, 0.1687], ["N", 0.5, 0.5, 0.1687], ["N", 0.6667, 0.8333, 0.1687], ["N", 0.5, 0.0, 0.1687], ["N", 0.6667, 0.3333, 0.1687], ["N", 0.8333, 0.6667, 0.1687], ["N", 0.8333, 0.1667, 0.1687], ["Ga", 0.0, 0.5, 0.2079], ["Ga", 0.1667, 0.8333, 0.2079], ["Ga", 0.0, 0.0, 0.2079], ["Ga", 0.1667, 0.3333, 0.2079], ["Ga", 0.3333, 0.6667, 0.2079], ["Ga", 0.3333, 0.1667, 0.2079], ["Ga", 0.5, 0.5, 0.2079], ["Ga", 0.6667, 0.8333, 0.2079], ["Ga", 0.5, 0.0, 0.2079], ["Ga", 0.6667, 0.3333, 0.2079], ["Ga", 0.8333, 0.6667, 0.2079], ["Ga", 0.8333, 0.1667, 0.2079], ["N", 0.1667, 0.6667, 0.2207], ["N", 0.3333, 1.0, 0.2207], ["N", 0.1667, 0.1667, 0.2207], ["N", 0.3333, 0.5, 0.2207], ["N", 0.5, 0.8333, 0.2207], ["N", 0.5, 0.3333, 0.2207], ["N", 0.6667, 0.6667, 0.2207], ["N", 0.8333, 1.0, 0.2207], ["N", 0.6667, 0.1667, 0.2207], ["N", 0.8333, 0.5, 0.2207], ["N", 0.0, 0.8333, 0.2207], ["N", 1.0, 0.3333, 0.2207], ["H", 0.3333, 1.0, 0.2411], ["H", 0.1667, 0.1667, 0.2411], ["H", 0.3333, 0.5, 0.2411], ["H", 0.5, 0.8333, 0.2411], ["H", 0.6667, 0.6667, 0.2411], ["H", 0.6667, 0.1667, 0.2411], ["H", 0.8333, 0.5, 0.2411], ["H", 0.0, 0.8333, 0.2411], ["H", 1.0, 0.3333, 0.2411], ["O", 0.6397, 0.1764, 0.642], ["Si", 0.3194, 0.4116, 0.672], ["O", 0.8441, 0.6578, 0.9644], ["O", 0.2059, 0.774, 0.7434], ["O", 0.1432, 0.0267, 0.8689], ["O", 0.7255, 0.8229, 0.7872], ["Ba", 0.1598, 0.1597, 0.629], ["O", 0.5135, 0.8463, 0.7684], ["O", 0.1225, 0.2222, 0.8211], ["O", 0.0398, 0.0235, 0.9644], ["Ba", 0.6534, 0.0457, 0.8688], ["N", 0.9335, 0.5472, 0.8298], ["Si", 0.7785, 0.5198, 0.7141], ["O", 0.0353, 0.6135, 0.7786], ["N", 0.5311, 0.5462, 0.8862], ["Ba", 0.4698, 0.3547, 0.7508], ["Ba", 0.4488, 0.1188, 0.6797], ["O", 0.7739, 0.1479, 0.598], ["Ba", 0.9567, 0.2842, 0.93], ["Si", 0.3622, 0.4397, 0.8789], ["Si", 0.6295, 0.7235, 0.8787], ["O", 0.2202, 0.8468, 0.5944], ["O", 0.5253, 0.2455, 0.8663], ["O", 0.3803, 0.3078, 0.6646], ["O", 0.7938, 0.7596, 0.8754], ["O", 0.1892, 0.3709, 0.5981], ["O", 0.4642, 0.4862, 0.5979], ["O", 0.6418, 0.8617, 0.689], ["O", 0.7916, 0.5452, 0.6817], ["Ba", 0.3633, 0.9701, 0.7826], ["Si", 0.6537, 0.175, 0.6108], ["O", 0.342, 0.7091, 0.9613], ["O", 0.6605, 0.3138, 0.5972], ["O", 0.7033, 0.1694, 0.9107], ["Si", 0.0712, 0.6057, 0.747], ["O", 0.3793, 0.9259, 0.9031], ["Si", 0.8411, 0.5188, 0.9519], ["Ba", 0.2752, 0.906, 0.8582], ["Ba", 0.4264, 0.5521, 0.9394], ["O", 0.8895, 0.1079, 0.6972], ["O", 0.1764, 0.0444, 0.9205], ["O", 0.0539, 0.029, 0.6721], ["Ba", 0.9624, 0.3856, 0.6967], ["O", 0.013, 0.1334, 0.8967], ["Si", 0.2933, 0.315, 0.818], ["O", 0.3299, 0.1621, 0.9637], ["O", 0.836, 0.2588, 0.7446], ["O", 0.7912, 0.7789, 0.6399], ["Ba", 0.5, 0.2038, 0.9164], ["Ba", 0.8845, 0.7525, 0.7646], ["O", 0.8201, 0.671, 0.5963], ["Ba", 0.0082, 0.7863, 0.6683], ["Si", 0.8184, 0.8086, 0.6088], ["Si", 0.1441, 0.0457, 0.7371], ["O", 0.0595, 0.8864, 0.7215], ["O", 0.7584, 0.0725, 0.7835], ["Ba", 0.5742, 0.9491, 0.9399], ["Ba", 0.9484, 0.9451, 0.8341], ["O", 0.1269, 0.1644, 0.7199], ["N", 0.942, 0.5773, 0.726], ["Ba", 0.454, 0.6665, 0.8104], ["Si", 0.3272, 0.9936, 0.6085], ["O", 0.6939, 0.3799, 0.9619], ["Ba", 0.4117, 0.7101, 0.7216], ["Si", 0.0667, 0.6661, 0.8109], ["Si", 0.6816, 0.9152, 0.7693], ["Si", 0.0493, 0.1409, 0.6909], ["Ba", 0.1858, 0.7148, 0.9264], ["N", 0.6003, 0.1913, 0.7628], ["O", 0.495, 0.0294, 0.5987], ["O", 0.591, 0.7813, 0.8519], ["Si", 0.3346, 0.5051, 0.6112], ["N", 0.3465, 0.5143, 0.6445], ["O", 0.6828, 0.3395, 0.7144], ["O", 0.3213, 0.1267, 0.5953], ["O", 0.1944, 0.3721, 0.9612], ["Si", 0.182, 0.0333, 0.953], ["O", 0.6261, 0.8146, 0.9046], ["Ba", 0.7514, 0.5058, 0.8746], ["O", 0.0766, 0.8187, 0.8113], ["O", 0.1781, 0.8871, 0.9618], ["Si", 0.6725, 0.2068, 0.7316], ["O", 0.2595, 0.495, 0.8905], ["O", 0.2168, 0.683, 0.8202], ["O", 0.1343, 0.296, 0.6755], ["O", 0.3384, 0.4204, 0.8456], ["O", 0.3684, 0.4905, 0.6999], ["O", 0.8005, 0.1223, 0.9641], ["O", 0.6534, 0.3537, 0.8205], ["O", 0.6907, 0.568, 0.7323], ["Si", 0.8148, 0.3811, 0.8236], ["O", 0.7444, 0.9355, 0.7383], ["Ba", 0.5567, 0.8191, 0.6423], ["Si", 0.2169, 0.8896, 0.7213], ["N", 0.3398, 0.4084, 0.7896], ["O", 0.2991, 0.2796, 0.8924], ["O", 0.9624, 0.9512, 0.5984], ["O", 0.2567, 0.8517, 0.6932], ["O", 0.3735, 0.2216, 0.8211], ["Ba", 0.6263, 0.4733, 0.6388], ["Ba", 0.0884, 0.4144, 0.8505], ["Ba", 0.8515, 0.8479, 0.9279], ["O", 0.6862, 0.8219, 0.5968], ["O", 0.8538, 0.3303, 0.7953], ["O", 0.3503, 0.65, 0.5984], ["O", 0.6494, 0.7816, 0.9631], ["N", 0.3043, 0.0587, 0.7329], ["N", 0.6328, 0.0775, 0.7104], ["Ba", 0.0784, 0.2814, 0.7705], ["O", 0.9765, 0.5087, 0.9634], ["O", 0.8204, 0.2841, 0.847], ["Si", 0.7519, 0.2116, 0.7746], ["O", 0.4905, 0.0707, 0.8275], ["Si", 0.5109, 0.2231, 0.8346], ["Si", 0.1521, 0.1244, 0.8935], ["Si", 0.7239, 0.9937, 0.7084], ["O", 0.1383, 0.51, 0.7396], ["O", 0.8676, 0.5425, 0.9203], ["O", 0.2965, 0.9887, 0.6393], ["O", 0.0816, 0.0382, 0.7659]]}, "structure_after_r2scan": {"lattice_angstrom": [[9.567, 5.524, 0.0], [-9.567, 5.524, 0.0], [0.0, 0.0, 49.979]], "sites_fractional": [["Ga", 0.9991, 0.4972, 0.5553], ["Ga", 0.1691, 0.8333, 0.5602], ["Ga", 0.9959, 0.9936, 0.5621], ["Ga", 0.1706, 0.3372, 0.5625], ["Ga", 0.335, 0.6642, 0.563], ["Ga", 0.3329, 0.1635, 0.56], ["Ga", 0.497, 0.4993, 0.5619], ["Ga", 0.6665, 0.8304, 0.5615], ["Ga", 0.498, 0.9995, 0.5595], ["Ga", 0.6628, 0.3285, 0.562], ["Ga", 0.8317, 0.6654, 0.5606], ["Ga", 0.8247, 0.1595, 0.562], ["N", 0.1675, 0.6633, 0.5487], ["N", 0.3339, 0.9988, 0.5464], ["N", 0.1631, 0.1648, 0.55], ["N", 0.3323, 0.4998, 0.5475], ["N", 0.4996, 0.8325, 0.5495], ["N", 0.4999, 0.3333, 0.549], ["N", 0.6639, 0.663, 0.5479], ["N", 0.8329, 0.9991, 0.5485], ["N", 0.664, 0.1655, 0.5474], ["N", 0.8307, 0.4966, 0.549], ["N", 0.0013, 0.8308, 0.5481], ["N", 0.9967, 0.3277, 0.5498], ["Ga", 0.169, 0.6679, 0.509], ["Ga", 0.3339, 0.0004, 0.5084], ["Ga", 0.1657, 0.1662, 0.5102], ["Ga", 0.3337, 0.5002, 0.5095], ["Ga", 0.5002, 0.833, 0.5099], ["Ga", 0.5001, 0.3339, 0.5098], ["Ga", 0.6654, 0.6659, 0.5095], ["Ga", 0.8333, 0.9997, 0.5098], ["Ga", 0.6663, 0.1666, 0.5091], ["Ga", 0.8312, 0.4996, 0.509], ["Ga", 0.0003, 0.8336, 0.5094], ["Ga", 0.9998, 0.3304, 0.5094], ["N", 0.0, 0.5, 0.4966], ["N", 0.1667, 0.8333, 0.4966], ["N", 0.0, 0.0, 0.4966], ["N", 0.1667, 0.3333, 0.4966], ["N", 0.3333, 0.6667, 0.4966], ["N", 0.3333, 0.1667, 0.4966], ["N", 0.5, 0.5, 0.4966], ["N", 0.6667, 0.8333, 0.4966], ["N", 0.5, 0.0, 0.4966], ["N", 0.6667, 0.3333, 0.4966], ["N", 0.8333, 0.6667, 0.4966], ["N", 0.8333, 0.1667, 0.4966], ["Ga", 0.0, 0.5, 0.4575], ["Ga", 0.1667, 0.8333, 0.4575], ["Ga", 0.0, 0.0, 0.4575], ["Ga", 0.1667, 0.3333, 0.4575], ["Ga", 0.3333, 0.6667, 0.4575], ["Ga", 0.3333, 0.1667, 0.4575], ["Ga", 0.5, 0.5, 0.4575], ["Ga", 0.6667, 0.8333, 0.4575], ["Ga", 0.5, 0.0, 0.4575], ["Ga", 0.6667, 0.3333, 0.4575], ["Ga", 0.8333, 0.6667, 0.4575], ["Ga", 0.8333, 0.1667, 0.4575], ["N", 0.1667, 0.6667, 0.4447], ["N", 0.3333, 1.0, 0.4447], ["N", 0.1667, 0.1667, 0.4447], ["N", 0.3333, 0.5, 0.4447], ["N", 0.5, 0.8333, 0.4447], ["N", 0.5, 0.3333, 0.4447], ["N", 0.6667, 0.6667, 0.4447], ["N", 0.8333, 1.0, 0.4447], ["N", 0.6667, 0.1667, 0.4447], ["N", 0.8333, 0.5, 0.4447], ["N", 0.0, 0.8333, 0.4447], ["N", 1.0, 0.3333, 0.4447], ["Ga", 0.1667, 0.6667, 0.4055], ["Ga", 0.3333, 1.0, 0.4055], ["Ga", 0.1667, 0.1667, 0.4055], ["Ga", 0.3333, 0.5, 0.4055], ["Ga", 0.5, 0.8333, 0.4055], ["Ga", 0.5, 0.3333, 0.4055], ["Ga", 0.6667, 0.6667, 0.4055], ["Ga", 0.8333, 1.0, 0.4055], ["Ga", 0.6667, 0.1667, 0.4055], ["Ga", 0.8333, 0.5, 0.4055], ["Ga", 0.0, 0.8333, 0.4055], ["Ga", 1.0, 0.3333, 0.4055], ["N", 0.0, 0.5, 0.3927], ["N", 0.1667, 0.8333, 0.3927], ["N", 0.0, 0.0, 0.3927], ["N", 0.1667, 0.3333, 0.3927], ["N", 0.3333, 0.6667, 0.3927], ["N", 0.3333, 0.1667, 0.3927], ["N", 0.5, 0.5, 0.3927], ["N", 0.6667, 0.8333, 0.3927], ["N", 0.5, 0.0, 0.3927], ["N", 0.6667, 0.3333, 0.3927], ["N", 0.8333, 0.6667, 0.3927], ["N", 0.8333, 0.1667, 0.3927], ["Ga", 0.0, 0.5, 0.3535], ["Ga", 0.1667, 0.8333, 0.3535], ["Ga", 0.0, 0.0, 0.3535], ["Ga", 0.1667, 0.3333, 0.3535], ["Ga", 0.3333, 0.6667, 0.3535], ["Ga", 0.3333, 0.1667, 0.3535], ["Ga", 0.5, 0.5, 0.3535], ["Ga", 0.6667, 0.8333, 0.3535], ["Ga", 0.5, 0.0, 0.3535], ["Ga", 0.6667, 0.3333, 0.3535], ["Ga", 0.8333, 0.6667, 0.3535], ["Ga", 0.8333, 0.1667, 0.3535], ["N", 0.1667, 0.6667, 0.3407], ["N", 0.3333, 1.0, 0.3407], ["N", 0.1667, 0.1667, 0.3407], ["N", 0.3333, 0.5, 0.3407], ["N", 0.5, 0.8333, 0.3407], ["N", 0.5, 0.3333, 0.3407], ["N", 0.6667, 0.6667, 0.3407], ["N", 0.8333, 1.0, 0.3407], ["N", 0.6667, 0.1667, 0.3407], ["N", 0.8333, 0.5, 0.3407], ["N", 0.0, 0.8333, 0.3407], ["N", 1.0, 0.3333, 0.3407], ["H", 0.3333, 1.0, 0.3203], ["H", 0.1667, 0.1667, 0.3203], ["H", 0.3333, 0.5, 0.3203], ["H", 0.5, 0.8333, 0.3203], ["H", 0.6667, 0.6667, 0.3203], ["H", 0.6667, 0.1667, 0.3203], ["H", 0.8333, 0.5, 0.3203], ["H", 0.0, 0.8333, 0.3203], ["H", 1.0, 0.3333, 0.3203], ["Ga", 0.9984, 0.4981, 0.9994], ["Ga", 0.1653, 0.8355, 0.9995], ["Ga", 0.0013, 0.0041, 0.0007], ["Ga", 0.167, 0.3363, 0.9962], ["Ga", 0.3332, 0.6736, 0.9968], ["Ga", 0.3323, 0.1705, 0.0004], ["Ga", 0.5031, 0.5065, 0.0072], ["Ga", 0.6705, 0.8305, 0.9978], ["Ga", 0.5021, 0.0028, 0.0077], ["Ga", 0.6716, 0.3407, 0.9986], ["Ga", 0.8367, 0.6683, 0.001], ["Ga", 0.8335, 0.1626, 0.9981], ["N", 0.1654, 0.6688, 0.0118], ["N", 0.3335, 0.0026, 0.0133], ["N", 0.1687, 0.1726, 0.0131], ["N", 0.3352, 0.5073, 0.0121], ["N", 0.5032, 0.8353, 0.0126], ["N", 0.5015, 0.3354, 0.0122], ["N", 0.6722, 0.668, 0.0145], ["N", 0.8327, 0.9964, 0.0131], ["N", 0.668, 0.1733, 0.0126], ["N", 0.8345, 0.5005, 0.0139], ["N", 0.0016, 0.8362, 0.0133], ["N", 0.9997, 0.3326, 0.0119], ["Ga", 0.166, 0.6666, 0.051], ["Ga", 0.3312, 0.9997, 0.0526], ["Ga", 0.1661, 0.1681, 0.0515], ["Ga", 0.3304, 0.5003, 0.0516], ["Ga", 0.5005, 0.8309, 0.0519], ["Ga", 0.5006, 0.332, 0.0522], ["Ga", 0.6696, 0.6689, 0.0529], ["Ga", 0.8332, 0.9994, 0.0514], ["Ga", 0.6699, 0.17, 0.0521], ["Ga", 0.8342, 0.5003, 0.052], ["Ga", 0.0001, 0.834, 0.0519], ["Ga", 0.0002, 0.3332, 0.0508], ["N", 0.0, 0.5, 0.0648], ["N", 0.1667, 0.8333, 0.0648], ["N", 0.0, 0.0, 0.0648], ["N", 0.1667, 0.3333, 0.0648], ["N", 0.3333, 0.6667, 0.0648], ["N", 0.3333, 0.1667, 0.0648], ["N", 0.5, 0.5, 0.0648], ["N", 0.6667, 0.8333, 0.0648], ["N", 0.5, 0.0, 0.0648], ["N", 0.6667, 0.3333, 0.0648], ["N", 0.8333, 0.6667, 0.0648], ["N", 0.8333, 0.1667, 0.0648], ["Ga", 0.0, 0.5, 0.1039], ["Ga", 0.1667, 0.8333, 0.1039], ["Ga", 0.0, 0.0, 0.1039], ["Ga", 0.1667, 0.3333, 0.1039], ["Ga", 0.3333, 0.6667, 0.1039], ["Ga", 0.3333, 0.1667, 0.1039], ["Ga", 0.5, 0.5, 0.1039], ["Ga", 0.6667, 0.8333, 0.1039], ["Ga", 0.5, 0.0, 0.1039], ["Ga", 0.6667, 0.3333, 0.1039], ["Ga", 0.8333, 0.6667, 0.1039], ["Ga", 0.8333, 0.1667, 0.1039], ["N", 0.1667, 0.6667, 0.1167], ["N", 0.3333, 1.0, 0.1167], ["N", 0.1667, 0.1667, 0.1167], ["N", 0.3333, 0.5, 0.1167], ["N", 0.5, 0.8333, 0.1167], ["N", 0.5, 0.3333, 0.1167], ["N", 0.6667, 0.6667, 0.1167], ["N", 0.8333, 1.0, 0.1167], ["N", 0.6667, 0.1667, 0.1167], ["N", 0.8333, 0.5, 0.1167], ["N", 0.0, 0.8333, 0.1167], ["N", 1.0, 0.3333, 0.1167], ["Ga", 0.1667, 0.6667, 0.1559], ["Ga", 0.3333, 1.0, 0.1559], ["Ga", 0.1667, 0.1667, 0.1559], ["Ga", 0.3333, 0.5, 0.1559], ["Ga", 0.5, 0.8333, 0.1559], ["Ga", 0.5, 0.3333, 0.1559], ["Ga", 0.6667, 0.6667, 0.1559], ["Ga", 0.8333, 1.0, 0.1559], ["Ga", 0.6667, 0.1667, 0.1559], ["Ga", 0.8333, 0.5, 0.1559], ["Ga", 0.0, 0.8333, 0.1559], ["Ga", 1.0, 0.3333, 0.1559], ["N", 0.0, 0.5, 0.1687], ["N", 0.1667, 0.8333, 0.1687], ["N", 0.0, 0.0, 0.1687], ["N", 0.1667, 0.3333, 0.1687], ["N", 0.3333, 0.6667, 0.1687], ["N", 0.3333, 0.1667, 0.1687], ["N", 0.5, 0.5, 0.1687], ["N", 0.6667, 0.8333, 0.1687], ["N", 0.5, 0.0, 0.1687], ["N", 0.6667, 0.3333, 0.1687], ["N", 0.8333, 0.6667, 0.1687], ["N", 0.8333, 0.1667, 0.1687], ["Ga", 0.0, 0.5, 0.2079], ["Ga", 0.1667, 0.8333, 0.2079], ["Ga", 0.0, 0.0, 0.2079], ["Ga", 0.1667, 0.3333, 0.2079], ["Ga", 0.3333, 0.6667, 0.2079], ["Ga", 0.3333, 0.1667, 0.2079], ["Ga", 0.5, 0.5, 0.2079], ["Ga", 0.6667, 0.8333, 0.2079], ["Ga", 0.5, 0.0, 0.2079], ["Ga", 0.6667, 0.3333, 0.2079], ["Ga", 0.8333, 0.6667, 0.2079], ["Ga", 0.8333, 0.1667, 0.2079], ["N", 0.1667, 0.6667, 0.2207], ["N", 0.3333, 1.0, 0.2207], ["N", 0.1667, 0.1667, 0.2207], ["N", 0.3333, 0.5, 0.2207], ["N", 0.5, 0.8333, 0.2207], ["N", 0.5, 0.3333, 0.2207], ["N", 0.6667, 0.6667, 0.2207], ["N", 0.8333, 1.0, 0.2207], ["N", 0.6667, 0.1667, 0.2207], ["N", 0.8333, 0.5, 0.2207], ["N", 0.0, 0.8333, 0.2207], ["N", 1.0, 0.3333, 0.2207], ["H", 0.3333, 1.0, 0.2411], ["H", 0.1667, 0.1667, 0.2411], ["H", 0.3333, 0.5, 0.2411], ["H", 0.5, 0.8333, 0.2411], ["H", 0.6667, 0.6667, 0.2411], ["H", 0.6667, 0.1667, 0.2411], ["H", 0.8333, 0.5, 0.2411], ["H", 0.0, 0.8333, 0.2411], ["H", 1.0, 0.3333, 0.2411], ["O", 0.6423, 0.1472, 0.6422], ["Si", 0.3268, 0.4093, 0.6727], ["O", 0.843, 0.6526, 0.9647], ["O", 0.2109, 0.7675, 0.744], ["O", 0.1393, 0.9914, 0.8696], ["O", 0.7333, 0.8173, 0.7889], ["Ba", 0.1686, 0.1583, 0.6306], ["O", 0.5208, 0.838, 0.7691], ["O", 0.1224, 0.2001, 0.8206], ["O", 0.0314, 0.0118, 0.9643], ["Ba", 0.6801, 0.0414, 0.8674], ["N", 0.9315, 0.5506, 0.8289], ["Si", 0.7834, 0.5146, 0.7137], ["O", 0.0304, 0.5995, 0.7774], ["N", 0.5094, 0.523, 0.8883], ["Ba", 0.4782, 0.3491, 0.7519], ["Ba", 0.46, 0.1177, 0.6808], ["O", 0.7769, 0.1425, 0.5974], ["Ba", 0.9579, 0.2696, 0.9276], ["Si", 0.3443, 0.4102, 0.879], ["Si", 0.595, 0.6997, 0.8796], ["O", 0.2212, 0.846, 0.5948], ["O", 0.5222, 0.2381, 0.8664], ["O", 0.3887, 0.3063, 0.6649], ["O", 0.7589, 0.7453, 0.8721], ["O", 0.1924, 0.3698, 0.5988], ["O", 0.4681, 0.4883, 0.5982], ["O", 0.6559, 0.8574, 0.6907], ["O", 0.7907, 0.5379, 0.6812], ["Ba", 0.3673, 0.9641, 0.7837], ["Si", 0.656, 0.1654, 0.6111], ["O", 0.3339, 0.7028, 0.9615], ["O", 0.6641, 0.3076, 0.5988], ["O", 0.7008, 0.1517, 0.9098], ["Si", 0.0746, 0.5994, 0.7461], ["O", 0.3698, 0.9142, 0.9055], ["Si", 0.8342, 0.5121, 0.9515], ["Ba", 0.2903, 0.8818, 0.8579], ["Ba", 0.4184, 0.5435, 0.9383], ["O", 0.9027, 0.1037, 0.6993], ["O", 0.1665, 0.02, 0.9209], ["O", 0.0658, 0.0265, 0.6731], ["Ba", 0.9676, 0.3785, 0.6973], ["O", 0.996, 0.0912, 0.8965], ["Si", 0.2933, 0.295, 0.8176], ["O", 0.3208, 0.1522, 0.9636], ["O", 0.8454, 0.2564, 0.7462], ["O", 0.8009, 0.7865, 0.6405], ["Ba", 0.4904, 0.1851, 0.915], ["Ba", 0.8911, 0.7507, 0.7631], ["O", 0.825, 0.6735, 0.5969], ["Ba", 0.0144, 0.7803, 0.6704], ["Si", 0.8245, 0.812, 0.6093], ["Si", 0.1571, 0.041, 0.7373], ["O", 0.0712, 0.8837, 0.7211], ["O", 0.763, 0.066, 0.785], ["Ba", 0.5692, 0.9393, 0.9397], ["Ba", 0.9624, 0.9307, 0.8318], ["O", 0.1438, 0.1631, 0.7206], ["N", 0.9503, 0.5776, 0.7242], ["Ba", 0.4574, 0.652, 0.8102], ["Si", 0.331, 0.992, 0.6089], ["O", 0.6862, 0.3755, 0.962], ["Ba", 0.4179, 0.7063, 0.7224], ["Si", 0.0682, 0.6578, 0.8093], ["Si", 0.6888, 0.9091, 0.7707], ["Si", 0.0616, 0.1381, 0.6921], ["Ba", 0.1745, 0.7087, 0.9265], ["N", 0.6086, 0.1881, 0.7636], ["O", 0.4965, 0.0258, 0.5982], ["O", 0.5282, 0.7516, 0.8563], ["Si", 0.3381, 0.5053, 0.612], ["N", 0.3519, 0.5119, 0.6451], ["O", 0.6922, 0.3352, 0.7151], ["O", 0.3255, 0.1255, 0.5957], ["O", 0.1852, 0.362, 0.9612], ["Si", 0.1736, 0.0202, 0.9532], ["O", 0.606, 0.7864, 0.9072], ["Ba", 0.739, 0.4994, 0.8733], ["O", 0.0948, 0.8168, 0.8091], ["O", 0.1726, 0.8774, 0.9632], ["Si", 0.6826, 0.2036, 0.7327], ["O", 0.2325, 0.4571, 0.8894], ["O", 0.2138, 0.6631, 0.8185], ["O", 0.1436, 0.2928, 0.6765], ["O", 0.3362, 0.3957, 0.8457], ["O", 0.3787, 0.4883, 0.7004], ["O", 0.7992, 0.1202, 0.9641], ["O", 0.6535, 0.345, 0.8212], ["O", 0.6962, 0.5634, 0.7321], ["Si", 0.8178, 0.3807, 0.8245], ["O", 0.7562, 0.9325, 0.74], ["Ba", 0.5719, 0.8325, 0.6447], ["Si", 0.2274, 0.8842, 0.7216], ["N", 0.3414, 0.3941, 0.79], ["O", 0.2829, 0.2496, 0.8923], ["O", 0.9676, 0.9543, 0.5986], ["O", 0.2696, 0.8463, 0.6938], ["O", 0.3729, 0.1998, 0.8205], ["Ba", 0.6298, 0.4841, 0.6404], ["Ba", 0.0967, 0.4128, 0.8455], ["Ba", 0.8413, 0.8299, 0.9255], ["O", 0.6905, 0.8224, 0.5974], ["O", 0.8581, 0.3208, 0.7975], ["O", 0.3505, 0.6485, 0.599], ["O", 0.6431, 0.7695, 0.9641], ["N", 0.316, 0.0521, 0.7335], ["N", 0.6463, 0.0758, 0.7112], ["Ba", 0.0837, 0.2692, 0.7701], ["O", 0.967, 0.4967, 0.963], ["O", 0.8282, 0.2937, 0.8495], ["Si", 0.7582, 0.2062, 0.776], ["O", 0.5032, 0.0613, 0.8289], ["Si", 0.5128, 0.2102, 0.8349], ["Si", 0.1409, 0.092, 0.893], ["Si", 0.736, 0.9903, 0.7101], ["O", 0.1417, 0.5035, 0.7387], ["O", 0.8571, 0.5406, 0.92], ["O", 0.3051, 0.9898, 0.6397], ["O", 0.0905, 0.0296, 0.7659]]}, "definitions": "The barrier for holes is the channel's valence edge less the insulator's, and that for electrons is the insulator's conduction edge less the channel's. By our own rule, the glass's valence edge passes over one filled level for every 20 anions, which in oxides usually puts it 0.2 to 0.7 eV under the highest, and with nitrogen can put it further. Its conduction edge passes over up to as many empty levels that are spread over fewer than ten atoms.", "run_times": ["r²SCAN and HSE06 on the channel's crystal (4 atoms): 11 s on 16 vCPUs (Intel Xeon).", "melt, quench and vibrations of the glass with PET-MAD, 6 runs (102 atoms): 1,307 to 1,697 s each on 4 vCPUs (AMD EPYC).", "r²SCAN relaxation of the glass in the DFT code, 6 runs (102 atoms): 195 to 742 s each on 16 vCPUs (Intel Xeon).", "levels of the glass in the DFT code, once with HSE06 and twice with dielectric-dependent PBE0, 6 runs (102 atoms): 338 to 494 s each on 16 vCPUs (Intel Xeon).", "melt and quench of the insulator on the channel with PET-MAD, 10 runs (288 atoms): 1,045 to 1,647 s each on 16 vCPUs (AMD EPYC).", "r²SCAN relaxation of the stack in the DFT code, 10 runs (378 atoms): 562 to 1,182 s each on 16 vCPUs (AMD EPYC, Intel Xeon)."]}